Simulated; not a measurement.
{"formula": "TaCo2B", "space_group": "P2_1/c", "property": "vacancy", "of": {"defect": "Co vacancy", "site": ["Co", "4e", 0.2843, 0.556, 0.8464], "charge": 0}, "method": {"name": "r²SCAN supercell, relaxed in a fixed cell", "program": "dft", "known_error": "In 25 pure metals the vacancy's energy was 0.3 eV from the measured one on average and up to 1.1 eV off; no alloy or metallic compound was checked, and of magnetic compounds only two oxides, whose O vacancies were 0.3 and 0.9 eV too high."}, "notes": ["It is in an antiferromagnetic supercell of 64 atoms that repeats every 8.9 Å.", "An element's sites are numbered in the order in which the structure lists them.", "The values leave out spin–orbit coupling.", "The remaining notes are on the crystal's structure and ground state.", "r²SCAN puts the magnetic metals Cr, Fe and Co too low in energy beside many of their compounds, so one that has been made can seem unstable, most of all where that element is among its competing phases.", "r²SCAN can give a metal moments that are too large, or that the real one lacks, and can choose the wrong order."], "caution": "Some of these results are doubtful; see the notes after them.", "structure": {"cell": {"a": 4.576, "b": 6.387, "c": 6.232, "beta": 110.31}, "sites": [["Ta", "4e", 0.1165, 0.2328, 0.0286], ["Co", "4e", 0.2843, 0.556, 0.8464], ["Co", "4e", 0.3038, 0.5555, 0.3009], ["B", "4e", 0.4505, 0.7247, 0.6145]], "relaxed_in": "r²SCAN", "starting_structure": "a calculated one from the Materials Cloud three-dimensional crystals database, as copied in the data set Massive Atomic Diversity"}, "values": {"formation_energy_with_its_atom_put_in_its_element_eV": 2.07, "the_same_with_no_atom_moved_eV": 2.3, "element_as": "ferromagnetic fcc Co (space group Fm-3m, lower in r²SCAN than its usual form)", "change_of_net_moment_muB": 1.0}, "ground_state": {"method": "r²SCAN", "program": "dft", "energy_above_hull_meV_per_atom": 27, "magnetic_order": "antiferromagnetic"}, "notes_on_the_results": {"notes": ["Of the sites that DFT relaxed, the cheapest is Co1.", "Relaxing moves the nearest atoms: 3 B by 0.01 Å outwards on average; 3 Co by 0.07 Å inwards on average.", "A learned potential (PET-OMat) gave DFT its first guesses, and found no other low minimum by pushing the atoms around this vacancy. Also relaxed: another Co1, 0.03 eV higher (its largest move is Co's 0.11 Å); Co2, 0.45 eV higher (its largest move is Co's 0.13 Å); another Co2, 0.49 eV higher (its largest move is Co's 0.12 Å). Part of that comparison is only on the relaxation's coarser k-points.", "The crystal lies above a mixture that has elemental Co, so Co's chemical potential in it may be above the element's, which would raise the energy by as much."]}, "run_times": {"this_property": ["The learned potential PET-OMat, relaxations of a supercell with a vacancy (63 atoms, 4 defect positions): 31 s on 16 vCPUs (Intel Xeon).", "r²SCAN relaxation in a fixed cell, 5 runs (3×3×3 k-mesh, spin-polarised): from 78 s (64 atoms, 4 steps) to 8.4 min (63 atoms, 6 steps) on 16 vCPUs, summing to 17 min.", "r²SCAN single point, 8 runs (spin-polarised): from 23 s (32 atoms, 54 k-points) to 8.8 min (32 atoms, 480 k-points) on 16 vCPUs, summing to 31 min.", "Together these used 13 vCPU-hours.", "Its runs, timed or not, include those on the perfect crystal, but not any shared ones behind its element's energy."]}}